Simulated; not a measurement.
{"formula": "Ca2PbFeCl8", "space_group": "P2/m", "property": "Bader charges", "method": {"name": "r²SCAN+U+rVV10 (U = 2.5 eV on Fe), with Bader's analysis of the density", "program": "our DFT code", "known_error": "In our tests on over 100 crystals, our DFT code's and VASP's mean charges of an element differed by 0.01 e in the median, and by about 0.3 e at most, in perchlorates, where our DFT code's match a calculation with all the electrons."}, "notes": ["A Bader charge is not an oxidation state: in a salt it's usually smaller, and in an alloy it also counts how the atoms share the space.", "Our own script averages the atoms' charges, and gives any maximum of the density on a bond between two like atoms of a non-metal or metalloid to those atoms.", "The values leave out spin–orbit coupling.", "The remaining notes are on the crystal's structure and ground state.", "In our tests on five chlorides and bromides, the gap in r²SCAN with a U was up to 1.5 eV too narrow.", "r²SCAN+U+rVV10 can choose the wrong magnetic order, or give one to a crystal that really has none."], "values": {"mean_charges_e": {"Ca": 1.6, "Pb": 1.36, "Fe": 1.4, "Cl": -0.75}, "mean_basin_volumes_Å3": {"Ca": 13.2, "Pb": 24.2, "Fe": 11.2, "Cl": 31.9}}, "structure": {"cell": {"a": 6.097, "b": 8.173, "c": 6.395, "beta": 90.31}, "sites": [["Ca", "2i", 0, 0.2625, 0], ["Pb", "1g", 0.5, 0, 0.5], ["Fe", "1h", 0.5, 0.5, 0.5], ["Cl", "2m", 0.2347, 0, 0.8631], ["Cl", "2n", 0.2534, 0.5, 0.8252], ["Cl", "4o", 0.2647, 0.2822, 0.3467]], "relaxed_in": "r²SCAN+U+rVV10 (U = 2.5 eV on Fe)", "starting_structure": "a calculated one from the Alexandria database"}, "ground_state": {"method": "r²SCAN+U+rVV10", "program": "our DFT code", "energy_above_hull_meV_per_atom": 46, "magnetic_order": "antiferromagnetic"}, "run_times": {"this_property": ["Our DFT code, r²SCAN+U+rVV10 single point with Bader charges (24 atoms, 54 k-points, spin-polarised): 54 s on 16 vCPUs (AMD EPYC)."]}}